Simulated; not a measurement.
{"conductor": "Nb3Al (A15)", "space_group": "Pm-3n (223)", "shape": "a free-standing (111) film with both faces ending in Al", "atoms_in_the_bare_cut's_repeat": "Al8Nb21", "nominal_thickness_nm_at_r²SCAN's_lattice": 1.09, "series": ["The (111) films of Nb3Al (A15) with both faces ending in Al", "Conductors' bare films of about 1.15 nm in thickness"], "about": "The ballistic conductance counts the channels that are open along the current, with the atoms at rest. It's the most that this perfect periodic structure could pass, with ideal contacts, and isn't a resistivity: a real line conducts far less once it's longer than a mean free path, and roughness can scatter its surface's states most.", "method": "Plane-wave PAW DFT in VASP, in r²SCAN, PBEsol, RPBE and PBEsol+SOC, at 450 eV, with the datasets Al and Nb_pv, about 15 Å of vacuum and no dipole correction. The structure is r²SCAN's, and in PBEsol and RPBE it's scaled evenly to that method's own bulk volume, without being relaxed again. PBEsol+SOC adds spin–orbit coupling to PBEsol's converged potential, without further self-consistency. The self-consistent run, which gives the work function, has a Gaussian smearing of 0.06 eV, and k-points that span 60 Å or more. In its fixed potential we took the bands and their slopes at 24 k-points in r²SCAN. Our own script then continued each level linearly across its cell of that mesh, found the chemical potential at 300 K, and averaged the number of open channels over the electrons' energies. The bulk's values are calculated likewise, along the same direction. The nominal thickness is that of a layer that holds the conductor's atoms at the bulk's mean volume for an atom. The excess energy is at 0 K, over as much of the bulk crystal as its atoms make, with the rest as Al metal. That is a lower bound, as the conductor may form a richer compound before it can stand beside that element. 1 fΩ m² is 10⁻¹⁵ Ω m², and one quantum is 77.5 µS.", "structure_found_by": "It's a flat cut through the crystal. It keeps r²SCAN's bulk lattice along its plane, in the shortest repeat. PBEsol relaxed all its atoms, both as cut and from a shaken start with no symmetry. The shaken one ended no lower, to within 9 meV, so r²SCAN then relaxed the other. Longer repeats and other packings weren't searched, so it needn't be the lowest form, and a real film might reconstruct or break up. r²SCAN's relaxation has 0.1 eV of smearing, and k-points that span 40 Å or more. With those it also tried a start with parallel moments and one with mixed signs. No moment of 0.1 μB stayed that lowers the cell by 3 meV, so the final runs start with no spin.", "tests": "Our sums gave free electrons' exact conductance within 1% in one, two and three dimensions, but they can miscount at a node or a small gap, usually upwards, unless the mesh there is very fine. Several metals' bulk conductances are within about 1% of those that a second code, our DFT code, gave by another method, and CoSi's and CuAl2's within 3%. A finer mesh moved most tested bulks' by at most about 1%. In seven films, of Cu, Ru, Mo, NiAl, MoP, CoSi and NbAs, a cutoff of 600 eV, 5 Å more vacuum, denser k-points or a finer mesh for the bands moved r²SCAN's conductance by at most 1.1%, its excess energy by 0.4% and its work function by 0.03 eV (0.7%). ", "lab_check": "The conductance hasn't been checked against measurements. The work functions missed our check, on 24 clean faces of ten elements, in films of 1.5 nm or more, against Derry, Kern and Worth's recommended values (as arXiv:1902.07811 quotes them). On average r²SCAN's were 0.28 eV (5.9%) off, PBEsol's 0.20 eV (4.2%) and RPBE's 0.41 eV (8.7%), mostly too low, where our mark was 5%. Their changes between faces were 38 to 43% off, against a mark of 35%, though about 89% had the right sign.", "results": {"r²SCAN": {"ballistic_conductance_along": {"[10-1]": {"in_quanta_of_2e2_over_h_per_nm_of_width": 3.1, "per_area_of_the_cross_section_per_fOhm_m2": 0.221, "the_bulk's_per_fOhm_m2": 1.0, "over_the_bulk's": 0.221, "quanta_with_the_chemical_potential_shifted_by_eV": {"-0.2": 3.9, "-0.1": 3.38, "+0.1": 3.05, "+0.2": 2.76}}, "[1-21]": {"in_quanta_of_2e2_over_h_per_nm_of_width": 3.14, "per_area_of_the_cross_section_per_fOhm_m2": 0.223, "the_bulk's_per_fOhm_m2": 1.01, "over_the_bulk's": 0.22, "quanta_with_the_chemical_potential_shifted_by_eV": {"-0.2": 3.9, "-0.1": 3.43, "+0.1": 3.05, "+0.2": 2.8}}}, "density_of_states_at_the_chemical_potential_per_eV_and_atom_of_the_conductor": 0.803, "the_bulk's_density_of_states": 1.75, "work_function_eV": 3.98, "excess_energy_eV_per_atom": 0.389, "excess_energy_per_nominal_surface_J_m2": 1.92}, "PBEsol": {"lengths_scaled_by": 0.9917, "ballistic_conductance_along": {"[10-1]": {"in_quanta_of_2e2_over_h_per_nm_of_width": 3.25, "per_area_of_the_cross_section_per_fOhm_m2": 0.233, "the_bulk's_per_fOhm_m2": 0.994, "over_the_bulk's": 0.235, "quanta_with_the_chemical_potential_shifted_by_eV": {"-0.2": 3.93, "-0.1": 3.68, "+0.1": 2.64, "+0.2": 2.52}}, "[1-21]": {"in_quanta_of_2e2_over_h_per_nm_of_width": 3.29, "per_area_of_the_cross_section_per_fOhm_m2": 0.236, "the_bulk's_per_fOhm_m2": 1.0, "over_the_bulk's": 0.236, "quanta_with_the_chemical_potential_shifted_by_eV": {"-0.2": 3.95, "-0.1": 3.69, "+0.1": 2.64, "+0.2": 2.56}}}, "density_of_states_at_the_chemical_potential_per_eV_and_atom_of_the_conductor": 0.906, "the_bulk's_density_of_states": 1.7, "work_function_eV": 4.01, "excess_energy_eV_per_atom": 0.404, "excess_energy_per_nominal_surface_J_m2": 2.04}, "RPBE": {"lengths_scaled_by": 1.0073, "ballistic_conductance_along": {"[10-1]": {"in_quanta_of_2e2_over_h_per_nm_of_width": 3.22, "per_area_of_the_cross_section_per_fOhm_m2": 0.227, "the_bulk's_per_fOhm_m2": 0.989, "over_the_bulk's": 0.23, "quanta_with_the_chemical_potential_shifted_by_eV": {"-0.2": 3.78, "-0.1": 3.48, "+0.1": 2.85, "+0.2": 2.62}}, "[1-21]": {"in_quanta_of_2e2_over_h_per_nm_of_width": 3.23, "per_area_of_the_cross_section_per_fOhm_m2": 0.228, "the_bulk's_per_fOhm_m2": 0.999, "over_the_bulk's": 0.228, "quanta_with_the_chemical_potential_shifted_by_eV": {"-0.2": 3.75, "-0.1": 3.48, "+0.1": 2.86, "+0.2": 2.68}}}, "density_of_states_at_the_chemical_potential_per_eV_and_atom_of_the_conductor": 0.919, "the_bulk's_density_of_states": 1.91, "work_function_eV": 3.83, "excess_energy_eV_per_atom": 0.34, "excess_energy_per_nominal_surface_J_m2": 1.66}, "PBEsol+SOC": {"lengths_scaled_by": 0.9917, "ballistic_conductance_along": {"[10-1]": {"in_quanta_of_2e2_over_h_per_nm_of_width": 3.17, "per_area_of_the_cross_section_per_fOhm_m2": 0.227, "the_bulk's_per_fOhm_m2": 0.935, "over_the_bulk's": 0.243, "quanta_with_the_chemical_potential_shifted_by_eV": {"-0.2": 3.86, "-0.1": 3.61, "+0.1": 2.47, "+0.2": 2.47}}, "[1-21]": {"in_quanta_of_2e2_over_h_per_nm_of_width": 3.21, "per_area_of_the_cross_section_per_fOhm_m2": 0.23, "the_bulk's_per_fOhm_m2": 0.942, "over_the_bulk's": 0.245, "quanta_with_the_chemical_potential_shifted_by_eV": {"-0.2": 3.89, "-0.1": 3.62, "+0.1": 2.49, "+0.2": 2.49}}}, "density_of_states_at_the_chemical_potential_per_eV_and_atom_of_the_conductor": 0.902, "the_bulk's_density_of_states": 1.67}}, "agreement_on_the_conductance_per_area": {"[10-1]": {"range_across_methods_as_percent_of_their_mean": 6, "it_is": "below the bulk's in every method"}, "[1-21]": {"range_across_methods_as_percent_of_their_mean": 6, "it_is": "below the bulk's in every method"}}, "inside_the_film": {"about": "In r²SCAN. The shares of the conductance along [10-1] weigh each state by its projections on the atoms' spheres, which favour d orbitals.", "layers": 15, "spacings_of_the_top_layers_in_the_bulk_and_here_A": [[0.751, 0.653], [0.751, 0.767], [0.751, 0.572]], "percent_of_the_conductance_by_layer_from_the_top": [["Al", 0.6], ["Nb3", 14.9], ["Al", 0.4], ["Nb3", 12.6], ["Al", 0.2], ["Nb3", 13.5], ["Al", 0.3], ["Nb3", 14.8], ["Al", 0.3], ["Nb3", 13.5], ["Al", 0.2], ["Nb3", 12.6], ["Al", 0.4], ["Nb3", 14.9], ["Al", 0.6]]}, "structure_in_r²SCAN": {"repeat_A": [[7.3608, 0.0, 0.0], [3.6804, 6.3746, 0.0]], "currents'_directions": {"[10-1]": [1.0, 0.0, 0.0], "[1-21]": [0.0, -1.0, 0.0]}, "atoms_A": [["Al", 7.361, 4.25, 7.742], ["Nb", 5.41, 1.939, 8.395], ["Nb", 2.976, 3.716, 8.395], ["Nb", 2.655, 0.72, 8.395], ["Al", 0.0, 0.0, 9.162], ["Nb", 5.475, 4.185, 9.734], ["Nb", 8.36, 2.649, 9.734], ["Nb", 8.248, 5.915, 9.734], ["Al", 3.68, 2.125, 10.598], ["Nb", 1.905, -0.012, 11.236], ["Nb", 6.419, 1.656, 11.236], ["Nb", 2.717, 4.731, 11.236], ["Al", 7.361, 4.25, 12.023], ["Nb", 1.783, 2.125, 12.75], ["Nb", 4.629, 0.482, 12.75], ["Nb", 4.629, 3.768, 12.75], ["Al", 0.0, 0.0, 13.477], ["Nb", 9.266, 4.262, 14.264], ["Nb", 6.398, 5.894, 14.264], ["Nb", 6.419, 2.594, 14.264], ["Al", 3.68, 2.125, 14.902], ["Nb", 5.475, 0.064, 15.766], ["Nb", 4.568, 4.709, 15.766], ["Nb", 0.999, 1.601, 15.766], ["Al", 7.361, 4.25, 16.338], ["Nb", 5.41, 2.311, 17.105], ["Nb", 2.655, 3.53, 17.105], ["Nb", 2.976, 0.534, 17.105], ["Al", 0.0, 0.0, 17.758]]}, "run_times": ["r²SCAN relaxation of a bulk crystal, in VASP, 4 runs (1 to 8 atoms): 12 to 96 s each on 16 vCPUs (AMD EPYC).", "r²SCAN bands of a bulk crystal, in VASP (8 atoms): 322 s on 32 vCPUs (AMD EPYC).", "PBEsol relaxation of a bulk crystal, in VASP, 4 runs (1 to 8 atoms): 6 to 52 s each on 16 vCPUs (AMD EPYC).", "PBEsol bands of a bulk crystal, in VASP (8 atoms): 122 s on 32 vCPUs (Intel Xeon).", "RPBE relaxation of a bulk crystal, in VASP, 4 runs (1 to 8 atoms): 6 to 53 s each on 16 vCPUs (AMD EPYC).", "RPBE bands of a bulk crystal, in VASP (8 atoms): 113 s on 32 vCPUs (AMD EPYC).", "PBEsol bands with spin–orbit coupling of a bulk crystal, in VASP (8 atoms): 656 s on 32 vCPUs (AMD EPYC).", "PBEsol relaxation of a film, in VASP, 2 runs (29 atoms): 1,491 to 3,704 s each on 32 vCPUs (AMD EPYC, Intel Xeon).", "r²SCAN relaxation of a film, in VASP (29 atoms): 1,899 s on 32 vCPUs (AMD EPYC).", "r²SCAN single point of a film, in VASP, 2 runs (29 atoms): 2,200 to 6,608 s each on 32 vCPUs (AMD EPYC).", "r²SCAN bands of a film, in VASP (29 atoms): 2,791 s on 32 vCPUs (AMD EPYC).", "r²SCAN single point of a bulk crystal, in VASP, 2 runs (1 to 8 atoms): 20 to 337 s each on 16 vCPUs (AMD EPYC).", "PBEsol bands of a film, in VASP (29 atoms): 974 s on 32 vCPUs (AMD EPYC).", "PBEsol single point of a bulk crystal, in VASP, 2 runs (1 to 8 atoms): 5 to 122 s each on 16 vCPUs (AMD EPYC, Intel Xeon).", "RPBE bands of a film, in VASP (29 atoms): 1,024 s on 32 vCPUs (Intel Xeon).", "RPBE single point of a bulk crystal, in VASP, 2 runs (1 to 8 atoms): 37 to 182 s each on 16 vCPUs (AMD EPYC).", "PBEsol bands with spin–orbit coupling of a film, in VASP (29 atoms): 3,500 s on 32 vCPUs (AMD EPYC)."]}